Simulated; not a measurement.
{"material": "amorphous SiO₂/largely crystalline HfO₂ with an oxide layer of 75% Li and 25% Na", "family": "dipole layers between amorphous silica and largely crystalline hafnia", "design": {"dopant": "Li", "codopant": "Na", "share": 25}, "added_cations_1e14_per_cm2": {"Li": 5.44, "Na": 1.81}, "method": "Learned potentials made this structure. NEP89 quenched the two films, and PET-MAD relaxed them, and then, with every mass set to 25 u, melted the middle of the stack at 5000 K, held it at 3200 K for 4.5 ps, cooled it to 1400 K in 9 ps and then to 100 K, and relaxed it. r²SCAN at 500 eV (PAW, Γ point, dipole correction) then relaxed it for up to 12 steps, towards 0.12 eV/Å. Atoms tagged 0 stayed where the potentials put them, and those tagged 2 moved as one body. The undoped stacks' and crystalline oxides' values were calculated beforehand in the DFT code, with the same PAW files. A threshold shift is the vacuum step of a blank, which is the same stack with a layer of HfO₂, less this stack's.", "check_against_measurements": "This method missed its check: for six elements, differences between mean shifts were 0.32 V off, where 0.25 was allowed and predicting no change gives 0.44. That supports a large change's direction, and not its size. The other quantities are unchecked. No measured shift was compared for Li. No measured shift was compared for Na.", "limits": "There is no silicon channel, gate metal or fixed charge, and the layer was put at the interface by hand. The potentials have no explicit long-range electrostatics. PET-MAD's energies favour large dipoles more than r²SCAN's do, so it probably exaggerates differences between layers. The slab's free faces can set its gap. The melt's height is fixed by an assumed volume for each oxide, which the added thickness mostly repeats.", "note": "This is one small glass. Its step scatters from glass to glass by 0.6 to 1.2 V, depending on the layer, so only the mean of many is a prediction. A state's shares are as the DFT code divides it among the atoms, and another division would give other shares.", "zero_of_the_shifts": "The blank only adds HfO₂ to HfO₂, which should shift nothing, yet its vacuum step lies 0.26 ± 0.05 V from that of the stack with no layer, for an unknown cause. So the zero of these shifts is unsure by about that much, and those from the blank were mostly more negative than the measured ones.", "threshold_shift_of_all_cells_V": {"mean": -1.028, "standard_error": 0.078, "cells": 127, "mean_from_the_stack_with_no_layer": -0.762}, "r2SCAN": {"vacuum_step_hafnia_less_silica_eV": -0.182, "slab_gap_eV": 4.245, "highest_filled_state_shares": {"O": 0.95, "Si": 0.0, "Hf": 0.05, "Li": 0.0, "Na": 0.0}, "lowest_empty_state_shares": {"O": 0.66, "Si": 0.22, "Hf": 0.06, "Li": 0.05, "Na": 0.03}, "threshold_shift_V": -1.658, "largest_force_left_eV_per_angstrom": 0.105, "dopants": {"Li": {"effective_coordination_number": 3.06, "oxygen_bond_angstrom": 1.913, "share_of_its_oxygens_on_Si": 0.5, "share_of_its_oxygens_on_Hf": 0.65}, "Na": {"effective_coordination_number": 4.23, "oxygen_bond_angstrom": 2.399, "share_of_its_oxygens_on_Si": 0.89, "share_of_its_oxygens_on_Hf": 0.44}}, "Si_O_Si_bridges": 42, "oxygens_on_one_Si": 12, "O_O_bonds": 0}, "structure_from_the_learned_potentials": {"cell_angstrom": [10.5, 10.5, 28.0], "elements": "O Si O Si O O Si Si O Si O Si O O O O Si O O O O Si Si O O O Si O O O O O Si O O O O Si O O O O Si O O Si Si Si O O O Si O O Si O O O O O O Si Si O O O O O Si Si Si Si O Hf O O Hf O O O Hf Hf O O O Hf O Hf O Hf O O Hf O O O O Hf O O O O O Hf Hf O O Hf Hf O O Hf Hf O Hf O O Hf O O O O O O O O Hf O Hf O Hf O O O O O O Hf O O O Hf Hf Hf Li Li Li O Na O Na O Li O Li Li", "tags": "001110000111110001010111100110010101011101101011111100110110000000000011112222222112121111212222121111112121222222222121111222211122121211112111111111111111", "positions_angstrom": [[10.264, 2.8, 5.689], [2.263, 7.018, 7.233], [3.45, 5.661, 14.724], [5.087, 1.391, 15.14], [3.737, 6.74, 11.269], [3.798, 2.827, 8.478], [10.419, 5.594, 7.728], [8.931, 3.667, 6.197], [3.517, 6.931, 6.23], [5.3, 7.078, 11.07], [6.473, 0.276, 11.129], [3.855, 2.268, 10.1], [8.504, 6.298, 13.633], [4.038, 0.601, 10.141], [2.628, 7.058, 8.813], [5.298, 7.05, 8.054], [6.586, 6.3, 8.646], [9.307, 0.157, 13.149], [7.691, 7.498, 8.711], [8.741, 6.902, 11.016], [1.378, 5.684, 7.05], [0.367, 0.248, 12.917], [6.175, 1.61, 12.068], [9.05, 2.638, 10.209], [0.634, 0.2, 11.28], [4.754, 1.205, 6.537], [3.985, 2.627, 6.874], [5.294, 8.615, 10.538], [1.09, 1.61, 13.461], [5.816, 10.239, 8.507], [1.142, 0.468, 6.319], [5.716, 1.139, 13.569], [9.658, 3.0, 8.759], [5.217, 2.584, 11.172], [2.437, 2.69, 6.325], [1.683, 4.168, 13.668], [10.167, 6.987, 8.505], [7.845, 6.196, 12.177], [2.67, 2.883, 10.895], [4.786, 2.956, 15.319], [7.506, 3.908, 5.411], [1.656, 8.365, 10.819], [5.361, 10.152, 10.06], [3.308, 9.922, 7.629], [7.815, 4.652, 11.666], [5.055, 7.336, 6.467], [0.669, 9.514, 10.211], [9.069, 7.559, 9.579], [6.03, 5.955, 10.113], [7.636, 2.232, 12.351], [9.578, 9.037, 10.055], [1.858, 5.591, 14.504], [1.452, 8.335, 6.725], [1.031, 9.946, 8.725], [2.311, 6.871, 10.392], [10.005, 3.448, 12.508], [5.306, 8.948, 6.243], [1.345, 5.767, 10.863], [6.344, 6.913, 12.333], [5.923, 6.235, 5.601], [10.247, 4.506, 8.911], [1.723, 9.815, 7.304], [6.281, 4.722, 6.172], [6.855, 5.044, 7.662], [4.933, 3.802, 6.244], [8.547, 2.899, 7.58], [9.44, 5.187, 6.507], [0.447, 2.175, 8.174], [0.943, 2.064, 6.604], [4.836, 10.209, 7.201], [0.486, 3.068, 13.782], [8.649, 3.284, 11.666], [0.986, 6.816, 13.869], [2.494, 9.465, 15.169], [0.517, 6.35, 22.525], [0.512, 8.791, 22.587], [9.267, 2.404, 22.164], [2.263, 6.399, 20.567], [4.013, 6.348, 22.524], [2.264, 1.151, 20.583], [2.263, 7.645, 22.156], [4.327, 3.922, 17.144], [3.811, 0.433, 15.079], [9.264, 9.124, 20.774], [5.559, 5.593, 16.673], [5.766, 2.403, 22.164], [4.06, 10.428, 18.967], [5.582, 1.226, 18.399], [6.118, 0.763, 16.305], [2.282, 6.553, 18.237], [5.761, 6.403, 20.566], [0.821, 2.247, 18.028], [0.516, 4.986, 21.049], [2.264, 3.869, 20.767], [7.515, 8.792, 22.589], [0.515, 3.548, 22.583], [9.102, 0.142, 16.796], [9.264, 7.647, 22.157], [8.948, 2.972, 17.671], [2.437, 4.743, 17.333], [7.504, 7.856, 18.357], [4.183, 7.491, 17.962], [5.988, 3.089, 18.027], [9.256, 6.612, 18.456], [4.014, 10.238, 21.065], [0.43, 10.409, 19.017], [9.267, 6.399, 20.57], [0.173, 3.945, 17.143], [7.516, 10.239, 21.067], [5.766, 3.874, 20.77], [7.516, 1.106, 22.542], [2.265, 2.401, 22.165], [0.514, 10.238, 21.066], [9.268, 3.869, 20.765], [7.518, 4.986, 21.046], [0.518, 1.104, 22.541], [4.012, 8.79, 22.585], [9.422, 1.228, 18.412], [4.016, 1.104, 22.54], [3.688, 2.092, 17.745], [4.263, 5.128, 18.975], [10.253, 3.086, 15.195], [1.756, 10.259, 16.804], [5.766, 9.128, 20.777], [7.518, 3.548, 22.58], [5.765, 1.155, 20.583], [5.764, 7.646, 22.156], [9.098, 5.508, 16.743], [7.57, 9.292, 16.943], [1.234, 9.565, 13.627], [4.014, 4.985, 21.048], [2.263, 9.124, 20.774], [7.552, 5.332, 18.971], [9.265, 1.15, 20.584], [3.941, 8.367, 14.251], [7.513, 6.351, 22.52], [2.462, 7.67, 16.295], [2.24, 0.815, 18.385], [0.303, 5.121, 18.863], [7.398, 0.16, 18.744], [4.014, 3.547, 22.581], [9.731, 6.63, 15.134], [4.408, 7.172, 15.81], [5.848, 6.46, 18.522], [5.501, 9.311, 14.248], [8.506, 10.339, 11.511], [1.279, 4.02, 10.907], [9.143, 8.145, 16.22], [8.646, 1.419, 14.977], [6.112, 8.431, 15.866], [3.756, 3.756, 12.881], [0.529, 7.571, 18.27], [1.777, 7.998, 12.734], [0.803, 5.425, 15.748], [0.238, 9.255, 17.402], [7.52, 4.081, 17.572]]}, "structure_after_r2SCAN": {"cell_angstrom": [10.5, 10.5, 28.0], "elements": "O Si O Si O O Si Si O Si O Si O O O O Si O O O O Si Si O O O Si O O O O O Si O O O O Si O O O O Si O O Si Si Si O O O Si O O Si O O O O O O Si Si O O O O O Si Si Si Si O Hf O O Hf O O O Hf Hf O O O Hf O Hf O Hf O O Hf O O O O Hf O O O O O Hf Hf O O Hf Hf O O Hf Hf O Hf O O Hf O O O O O O O O Hf O Hf O Hf O O O O O O Hf O O O Hf Hf Hf Li Li Li O Na O Na O Li O Li Li", "tags": "001110000111110001010111100110010101011101101011111100110110000000000011112222222112121111212222121111112121222222222121111222211122121211112111111111111111", "positions_angstrom": [[10.264, 2.8, 5.689], [2.263, 7.018, 7.233], [3.348, 5.689, 14.563], [4.96, 1.459, 14.964], [3.698, 6.736, 11.252], [3.798, 2.827, 8.478], [10.419, 5.594, 7.728], [8.931, 3.667, 6.197], [3.517, 6.931, 6.23], [5.255, 7.086, 11.05], [6.496, 0.305, 11.058], [3.857, 2.291, 10.093], [8.447, 6.318, 13.58], [4.025, 0.614, 10.15], [2.628, 7.058, 8.813], [5.298, 7.05, 8.054], [6.586, 6.3, 8.646], [9.193, 0.189, 13.009], [7.691, 7.498, 8.711], [8.714, 6.938, 11.006], [1.378, 5.684, 7.05], [0.258, 0.265, 12.832], [6.172, 1.645, 11.977], [8.968, 2.614, 10.159], [0.612, 0.241, 11.217], [4.754, 1.205, 6.537], [3.985, 2.627, 6.874], [5.256, 8.634, 10.542], [1.007, 1.598, 13.409], [5.816, 10.239, 8.507], [1.142, 0.468, 6.319], [5.635, 1.149, 13.43], [9.658, 3.0, 8.759], [5.264, 2.624, 11.048], [2.437, 2.69, 6.325], [1.634, 4.164, 13.523], [10.167, 6.987, 8.505], [7.799, 6.21, 12.131], [2.7, 2.906, 10.924], [4.649, 3.028, 15.06], [7.506, 3.908, 5.411], [1.644, 8.368, 10.805], [5.34, 10.166, 10.052], [3.308, 9.922, 7.629], [7.793, 4.68, 11.587], [5.055, 7.336, 6.467], [0.659, 9.513, 10.203], [9.07, 7.565, 9.57], [5.99, 5.962, 10.096], [7.593, 2.303, 12.351], [9.568, 9.048, 10.029], [1.756, 5.63, 14.305], [1.452, 8.335, 6.725], [1.031, 9.946, 8.725], [2.27, 6.862, 10.379], [10.004, 3.454, 12.366], [5.306, 8.948, 6.243], [1.294, 5.752, 10.794], [6.297, 6.909, 12.304], [5.923, 6.235, 5.601], [10.247, 4.506, 8.911], [1.723, 9.815, 7.304], [6.281, 4.722, 6.172], [6.855, 5.044, 7.662], [4.933, 3.802, 6.244], [8.547, 2.899, 7.58], [9.44, 5.187, 6.507], [0.447, 2.175, 8.174], [0.943, 2.064, 6.604], [4.836, 10.209, 7.201], [0.43, 3.076, 13.676], [8.61, 3.305, 11.601], [0.929, 6.851, 13.631], [2.344, 9.534, 15.027], [0.329, 6.475, 22.272], [0.324, 8.917, 22.333], [9.078, 2.529, 21.911], [2.074, 6.524, 20.313], [3.824, 6.474, 22.27], [2.076, 1.277, 20.329], [2.074, 7.77, 21.902], [4.146, 4.03, 16.894], [3.728, 0.449, 14.891], [9.075, 9.249, 20.52], [5.425, 5.691, 16.425], [5.577, 2.529, 21.911], [3.871, 10.558, 18.72], [5.395, 1.355, 18.178], [5.987, 0.875, 16.131], [2.14, 6.617, 18.011], [5.572, 6.528, 20.312], [0.631, 2.367, 17.844], [0.328, 5.112, 20.795], [2.075, 3.995, 20.514], [7.326, 8.917, 22.335], [0.326, 3.674, 22.33], [8.903, 0.272, 16.544], [9.075, 7.773, 21.904], [8.757, 3.086, 17.433], [2.252, 4.782, 17.124], [7.291, 7.981, 18.137], [4.064, 7.618, 17.67], [5.781, 3.225, 17.816], [9.092, 6.771, 18.199], [3.826, 10.364, 20.811], [0.239, 10.515, 18.765], [9.078, 6.525, 20.316], [-0.001, 4.054, 16.952], [7.327, 10.365, 20.814], [5.577, 4.0, 20.516], [7.327, 1.232, 22.288], [2.076, 2.527, 21.911], [0.326, 10.364, 20.812], [9.079, 3.995, 20.512], [7.329, 5.111, 20.793], [0.329, 1.23, 22.288], [3.824, 8.915, 22.332], [9.235, 1.342, 18.167], [3.827, 1.229, 22.287], [3.516, 2.185, 17.444], [4.046, 5.278, 18.709], [10.136, 3.132, 15.04], [1.566, 10.384, 16.584], [5.577, 9.253, 20.524], [7.329, 3.674, 22.326], [5.576, 1.281, 20.329], [5.575, 7.771, 21.902], [8.988, 5.638, 16.51], [7.387, 9.427, 16.733], [1.061, 9.543, 13.53], [3.825, 5.111, 20.794], [2.075, 9.25, 20.52], [7.389, 5.45, 18.705], [9.077, 1.276, 20.33], [3.739, 8.412, 13.984], [7.324, 6.477, 22.266], [2.304, 7.732, 16.063], [2.054, 0.948, 18.158], [0.133, 5.247, 18.633], [7.216, 0.267, 18.511], [3.825, 3.672, 22.327], [9.706, 6.799, 14.981], [4.302, 7.269, 15.573], [5.705, 6.572, 18.287], [5.225, 9.495, 14.055], [8.449, 10.265, 11.384], [1.315, 4.034, 11.129], [9.026, 8.236, 16.162], [8.435, 1.573, 14.773], [5.964, 8.569, 15.59], [3.813, 3.846, 12.914], [0.408, 7.667, 18.059], [2.012, 8.073, 12.714], [0.681, 5.486, 15.532], [0.077, 9.354, 17.21], [7.333, 4.203, 17.306]]}, "run_times": ["melt and quench of 2 cells with the learned potential PET-MAD, 64 runs (156 atoms): 2,222 to 4,991 s each on 4 vCPUs (AMD EPYC, Intel Xeon).", "r²SCAN relaxation, 127 runs (156 atoms): 95 to 758 s each on 16 vCPUs (AMD EPYC, Intel Xeon).", "HSE06 single point, 4 runs (156 atoms): 324 to 595 s each on 16 vCPUs (AMD EPYC, Intel Xeon)."]}